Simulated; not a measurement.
{"formula": "CoSO4·4H2O", "space_group": "P2_1/c", "property": "altermagnetism and spin splitting", "method": {"name": "r²SCAN+U+rVV10 (U = 2.3 eV on Co)", "program": "dft", "known_error": "Its classing of a given order agreed with a second analysis for all 137 antiferromagnets in our tests, so it is as sure as the calculated order and structure."}, "notes": ["These values belong to the calculated collinear order, which may well not be the real one, and another order would have others.", "The remaining notes are on the crystal's structure and ground state.", "In our tests on oxides, the gap in r²SCAN with a U missed measured ones by 0.5 eV on average, and was about as often too wide as too narrow.", "r²SCAN+U+rVV10 can choose the wrong magnetic order, or give one to a crystal that really has none."], "caution": "Some of these results are doubtful; see the notes after them.", "structure": {"cell": {"a": 5.795, "b": 13.427, "c": 9.841, "beta": 127.33}, "sites": [["Co", "4e", 0.1499, 0.1017, 0.2212], ["H", "4e", 0.0222, 0.7364, 0.7097], ["H", "4e", 0.0997, 0.0875, 0.4735], ["H", "4e", 0.1321, 0.5149, 0.173], ["H", "4e", 0.1385, 0.1939, 0.7184], ["H", "4e", 0.363, 0.0851, 0.0458], ["H", "4e", 0.3409, 0.6843, 0.0419], ["H", "4e", 0.3621, 0.5966, 0.9423], ["H", "4e", 0.4897, 0.1813, 0.16], ["S", "4e", 0.3701, 0.6102, 0.6768], ["O", "4e", 0.0214, 0.5761, 0.1497], ["O", "4e", 0.0298, 0.2488, 0.2151], ["O", "4e", 0.2358, 0.5532, 0.7426], ["O", "4e", 0.2634, 0.5704, 0.5072], ["O", "4e", 0.3016, 0.7163, 0.6687], ["O", "4e", 0.3151, 0.1412, 0.0867], ["O", "4e", 0.3087, 0.0961, 0.7041], ["O", "4e", 0.4376, 0.6216, 0.056]], "relaxed_in": "r²SCAN+U+rVV10 (U = 2.3 eV on Co)", "starting_structure": "a measured one, of the deuterated compound, from the Crystallography Open Database"}, "values": {"is_altermagnet": false, "largest_spin_moment_within_a_sphere_μB": 2.64, "best_other_order_less_best_altermagnet_meV_per_magnetic_atom": -0.1}, "ground_state": {"method": "r²SCAN+U+rVV10", "program": "dft", "energy_above_hull_meV_per_atom": 0, "magnetic_order": "antiferromagnetic", "kind_of_order_is_decided_in_this_method": false}, "notes_on_the_results": {"notes": ["In the calculated order, spins are opposed in all of the Co–Co pairs at 4.50 Å and in all at 5.20 Å. The real crystal's pattern can be another.", "It isn't an altermagnet, since an inversion takes one spin's atoms to the other's, which makes the two spins' bands the same at every k-point. Of the orders that were searched, the best altermagnet lies within 0.5 meV per Co of it, which is too close to rank. That compares the best order of each sort on the structure and k-points of the search's rougher runs, and so leaves out what each gains by relaxing.", "The remaining notes are on the crystal's structure and ground state.", "The magnetic order is undecided, since the lowest states are too close to rank with confidence."]}}